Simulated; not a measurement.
{"reaction": "SeCl(OSiMe3) → SeCl + OSiMe3", "what": "Loss of OSiMe3 from chloro(trimethylsiloxo)selenium as a radical, in the gas", "ligands": {"OSiMe3": "trimethylsiloxo"}, "about": "Each species is calculated as one uncharged molecule in vacuum, in its lowest form found, whatever its form in a real solid, liquid or vapour. Molecules are chosen to fill series, and some have never been made.", "series": ["Loss of OSiMe3 from MCl(OSiMe3) as a radical, in the gas", "Loss of X from SeClX as a radical, in the gas", "Loss of OSiMe3 from Se(OSiMe3)Z as a radical, in the gas"], "method": {"program": "Our DFT code, in Gaussian basis sets, with all electrons and scalar relativity (X2C).", "structures": "Shapes, conformers and spins were searched with the learned potential OrbMol-v2. The lowest few of each spin were then relaxed in PBE0-D3(BJ), which also gave the harmonic vibrations. That used x2c-TZVPPall on C and H, and the energies' basis on other atoms.", "energies": "Single points on those structures, each with a search for lower electronic states, in x2c-TZVPPall (quadruple zeta from K on) with added diffuse functions, and with no counterpoise correction. Open shells are unrestricted, and so is a singlet where that lowers it. Each species has the spin that is lowest in ωB97M-V, which is the main method. ωB97M(2) is a double hybrid.", "CCSD(T)": "On restricted Hartree–Fock orbitals, in x2c-TZVPPall, plus MP2's change on going to x2c-QZVPPall with added diffuse functions. Hf to Hg instead have cc-pwCVTZ-PP and cc-pwCVQZ-PP, with core potentials. The valence is correlated, with any shells just under it, and the rest is frozen. It isn't extrapolated to a complete basis.", "ωB97M-V in PySCF": "A repeat in a second code, PySCF, on the same structures, in def2-TZVPPD, which has core potentials beyond Kr and otherwise no relativity.", "thermal_terms": "An ideal gas at 1 bar, of rigid rotors with PBE0-D3(BJ)'s unscaled harmonic vibrations. The entropy of modes under about 100 cm⁻¹ is damped by Grimme's formula. Only one conformer counts, so entropies and free energies of floppy molecules are rough. All the methods share these terms, and the spin–orbit shift.", "charges_and_bond_orders": "Intrinsic charges and spin populations come from our DFT code's own form of intrinsic atomic orbitals, and bond orders are Wiberg–Mayer indices in similar orbitals.", "spin_orbit_coupling": "Only degenerate radicals' first-order lowering is counted, from their PBE0 orbitals, or for a free atom from our DFT code's built-in PBE atom."}, "check_against_measurements": "This reaction counts as unchecked, as the check had too few cases like it. On 36 measured main-group bond enthalpies (nearly all to H, halogens or alkyls, and none of them to Ga or In), ωB97M-V is off by a mean of 10 kJ/mol (3.1%), and passes the marks that were set beforehand.", "check_of_the_search": "Of 139 random reactions that were searched again, with 2.5 times the effort and other random starts, 0 of 263 species and 2 of 32 saddles came out over 4 kJ/mol lower. The largest fall in a barrier was 41 kJ/mol (13%). The reaction enthalpies moved by a mean of 0.1 kJ/mol (0.04%). That leaves out 1 whose repeat hadn't ended.", "products_less_reactants": {"enthalpy_at_298_K_kJ_per_mol": {"ωB97M-V": 274.6, "PBE0-D3(BJ)": 269.4, "r²SCAN-D4": 263.1, "ωB97M(2)": 286.8, "CCSD(T)": 281.7, "ωB97M-V in PySCF": 277.7}, "agreement": "The 6 values agree on its sign. They span 24 kJ/mol, or 9% of ωB97M-V's.", "its_parts_kJ_per_mol": {"ωB97M-V electronic energy": 292.1, "spin–orbit shift": -11.2, "PBE0-D3(BJ) zero-point energy": -7.9, "heating to 298 K": 1.6}, "PBE0-D3(BJ)_entropy_at_298_K_J_per_mol_K": 162, "ωB97M-V_Gibbs_energy_at_1_bar_kJ_per_mol": {"298 K": 226, "500 K": 192, "700 K": 157}, "D3(BJ)_dispersion's_part_of_PBE0's_value_kJ_per_mol": 13.5}, "the_broken_bond_in_PBE0-D3(BJ)": {"ligand": "OSiMe3", "distances_Å": {"Se–O": 1.762}, "bond_order": 0.92, "relaxed_force_constant_N_per_m": 383, "ligand's_intrinsic_charge_e": -0.3, "ligand's_Bader_charge_e": -0.45, "electronic_energy_to_part_the_unrelaxed_fragments_kJ_per_mol": 290, "their_relaxation_afterwards_kJ_per_mol": {"the rest": -2, "the ligand": -2}}, "ceilings_on_the_rate": {"method": "A rough ceiling, as no path was searched: the equilibrium constant, times the rate at which the two products would rejoin if every collision of hard spheres 5 Å across did so, and at most kT/h. A barrier to rejoining, a change of spin or the need to line up makes the real rate lower, perhaps by powers of ten. It's the forward rate alone, in the high-pressure limit, so a small molecule at a reactor's pressure can be far slower, and a surface far faster. The rates aren't checked against measurements, and an error of 10 kJ/mol changes one 8-fold at 300 °C. The methods share their entropies, whose error can be tenfold too, and isn't in the spread.", "200 °C": {"log10_of_the_rate_per_s": {"ωB97M-V": -11.9, "PBE0-D3(BJ)": -11.3, "r²SCAN-D4": -10.7, "ωB97M(2)": -13.3, "CCSD(T)": -12.7}, "spread_across_methods_in_powers_of_ten": 2.6, "in_ωB97M-V": {"set_by": "the products' parting", "ΔH_kJ_per_mol": 274, "log10_of_the_prefactor_of_exp(−ΔH/RT)_per_s": 18.3}}, "300 °C": {"log10_of_the_rate_per_s": {"ωB97M-V": -6.6, "PBE0-D3(BJ)": -6.1, "r²SCAN-D4": -5.6, "ωB97M(2)": -7.7, "CCSD(T)": -7.3}, "spread_across_methods_in_powers_of_ten": 2.2, "in_ωB97M-V": {"set_by": "the products' parting", "ΔH_kJ_per_mol": 273, "log10_of_the_prefactor_of_exp(−ΔH/RT)_per_s": 18.2}}, "400 °C": {"log10_of_the_rate_per_s": {"ωB97M-V": -2.9, "PBE0-D3(BJ)": -2.5, "r²SCAN-D4": -2.0, "ωB97M(2)": -3.8, "CCSD(T)": -3.4}, "spread_across_methods_in_powers_of_ten": 1.8, "in_ωB97M-V": {"set_by": "the products' parting", "ΔH_kJ_per_mol": 272, "log10_of_the_prefactor_of_exp(−ΔH/RT)_per_s": 18.2}}}, "species": [{"species": "SeCl(OSiMe3)", "name": "chloro(trimethylsiloxo)selenium", "formula": "C3H9ClOSeSi", "spin": "singlet", "starts_relaxed": {"by the learned potential": 32, "by DFT, until clearly higher": 2}, "in_PBE0-D3(BJ)": {"bonds_to_the_centre": [{"ligand": "Cl", "count": 1, "distances_Å": {"Se–Cl": 2.165}, "bond_order": 0.91, "relaxed_force_constant_N_per_m": 234, "ligand's_intrinsic_charge_e": -0.24}, {"ligand": "OSiMe3", "count": 1, "distances_Å": {"Se–O": 1.762}, "bond_order": 0.92, "relaxed_force_constant_N_per_m": 383, "ligand's_intrinsic_charge_e": -0.3}], "angles_degrees": {"Cl–Se–O": [101]}, "centre's_charge_e": {"intrinsic": 0.54, "Bader": 0.82}, "dipole_moment_D": 2.24, "highest_filled_level_eV": -6.44, "orbital_gap_eV": 4.54, "zero_point_energy_kJ_per_mol": 306.0, "entropy_at_298_K_J_per_mol_K": 450, "strongest_harmonic_infrared_bands_[cm⁻¹,km/mol]": [[409, 46], [839, 60], [865, 193], [877, 439], [1276, 102]], "atoms_Å": "Se 0.000 0.000 0.000; Cl 1.435 0.742 1.442; C 2.586 1.730 -1.875; Si 0.808 1.620 -2.410; C 0.195 3.222 -3.129; C 0.553 0.195 -3.584; O -0.189 1.397 -1.057; H 2.915 0.805 -1.399; H 2.734 2.545 -1.164; H 3.228 1.911 -2.740; H 0.756 3.477 -4.031; H 0.312 4.039 -2.415; H -0.861 3.153 -3.396; H 0.853 -0.750 -3.126; H 1.152 0.331 -4.487; H -0.494 0.115 -3.883"}}, {"species": "SeCl", "name": "selenium monochloride", "formula": "ClSe", "spin": "doublet", "⟨S²⟩_in_ωB97M-V": 0.753, "starts_relaxed": {"by the learned potential": 8, "by DFT, until clearly higher": 1}, "in_PBE0-D3(BJ)": {"bonds_to_the_centre": [{"ligand": "Cl", "count": 1, "distances_Å": {"Se–Cl": 2.117}, "bond_order": 1.16, "relaxed_force_constant_N_per_m": 298, "ligand's_intrinsic_charge_e": -0.13}], "centre's_charge_e": {"intrinsic": 0.13, "Bader": 0.3}, "centre's_intrinsic_spin_population": 0.89, "dipole_moment_D": 0.67, "highest_filled_level_eV": -6.81, "orbital_gap_eV": 2.36, "zero_point_energy_kJ_per_mol": 2.7, "entropy_at_298_K_J_per_mol_K": 245, "strongest_harmonic_infrared_bands_[cm⁻¹,km/mol]": [[455, 21]], "atoms_Å": "Se 0.000 0.000 0.000; Cl -0.009 -1.930 0.871"}}, {"species": "OSiMe3", "name": "trimethylsiloxyl radical", "formula": "C3H9OSi", "smiles": "C[Si](C)(C)[O]", "spin": "doublet", "⟨S²⟩_in_ωB97M-V": 0.754}], "run_times": ["search over shapes, conformers and spins, with the learned potential OrbMol-v2, 3 runs (2 to 16 atoms): 10 to 61 s each on 4 vCPUs (AMD EPYC).", "PBE0-D3(BJ) relaxations and vibrations, in our DFT code (16 atoms): 198 s on 8 vCPUs (AMD EPYC).", "single points in four functionals, with PBE0's charges and bond orders, in our DFT code (16 atoms): 179 s on 8 vCPUs (AMD EPYC).", "PBE0-D3(BJ) relaxations and vibrations, in our DFT code, 2 runs (2 to 14 atoms): 38 to 65 s each on 4 vCPUs (AMD EPYC).", "single points in four functionals, with PBE0's charges and bond orders, in our DFT code, 2 runs (2 to 14 atoms): 37 to 90 s each on 4 vCPUs (AMD EPYC).", "CCSD(T) in a triple-zeta basis, and MP2 in a quadruple-zeta one, in our DFT code, 2 runs (14 to 16 atoms): 172 to 287 s each on 16 vCPUs (AMD EPYC).", "CCSD(T) in a triple-zeta basis, and MP2 in a quadruple-zeta one, in our DFT code (2 atoms): 16 s on 4 vCPUs (AMD EPYC).", "PBE0-D3(BJ) single points of the two unrelaxed fragments, in our DFT code (14 atoms): 14 s on 4 vCPUs (AMD EPYC)."]}